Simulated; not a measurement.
{"formula": "CaB4O7", "space_group": "P2_1/c", "property": "relaxed structure and ground state", "method": {"name": "PBEsol", "program": "dft", "in_general": "The crystal is relaxed with density functional theory in a plane-wave PAW code, using PBEsol, a GGA functional, with spin. DFT starts from a learned potential's guess (PET-MAD or PET-OMat) where that lies near the starting structure, and from the starting structure too where the guess goes far. A few collinear magnetic orders are tried wherever a moment survives, and the relaxation keeps the starting symmetry unless such an order lowers it. All this is at 0 K, for perfectly ordered crystals, without zero-point energy, spin–orbit coupling, a Hubbard U or long-range dispersion forces."}, "structure": {"cell": {"a": 7.822, "b": 9.863, "c": 14.399, "beta": 121.19}, "sites": [["Ca", "4e", 0.0126, 0.1152, 0.3454], ["Ca", "4e", 0.3566, 0.0817, 0.061], ["B", "4e", 0.0828, 0.5709, 0.6811], ["B", "4e", 0.1257, 0.7102, 0.5504], ["B", "4e", 0.2239, 0.1094, 0.8013], ["B", "4e", 0.2269, 0.1773, 0.2098], ["B", "4e", 0.2744, 0.674, 0.8677], ["B", "4e", 0.2899, 0.5848, 0.0343], ["B", "4e", 0.3008, 0.1091, 0.652], ["B", "4e", 0.4362, 0.7075, 0.5417], ["O", "4e", 0.0098, 0.149, 0.9262], ["O", "4e", 0.0723, 0.0258, 0.8016], ["O", "4e", 0.1224, 0.6511, 0.0439], ["O", "4e", 0.1544, 0.2475, 0.2642], ["O", "4e", 0.1993, 0.045, 0.1787], ["O", "4e", 0.2168, 0.5775, 0.9153], ["O", "4e", 0.2156, 0.6729, 0.7601], ["O", "4e", 0.259, 0.6366, 0.5381], ["O", "4e", 0.267, 0.0385, 0.723], ["O", "4e", 0.3101, 0.0557, 0.5686], ["O", "4e", 0.3173, 0.25, 0.6623], ["O", "4e", 0.3891, 0.718, 0.4276], ["O", "4e", 0.4006, 0.1094, 0.9097], ["O", "4e", 0.4674, 0.6639, 0.0922]], "relaxed_in": "PBEsol", "starting_structure": "a measured one from the Crystallography Open Database", "before_relaxation": {"space_group": "P2_1/c", "cell": {"a": 7.85, "b": 9.95, "c": 14.381, "beta": 120.96}, "sites": [["Ca", "4e", 0.0176, 0.1179, 0.3476], ["Ca", "4e", 0.3633, 0.0809, 0.0667], ["B", "4e", 0.083, 0.568, 0.681], ["B", "4e", 0.131, 0.709, 0.551], ["B", "4e", 0.221, 0.108, 0.802], ["B", "4e", 0.224, 0.18, 0.208], ["B", "4e", 0.278, 0.673, 0.869], ["B", "4e", 0.29, 0.586, 0.035], ["B", "4e", 0.303, 0.106, 0.654], ["B", "4e", 0.436, 0.707, 0.541], ["O", "4e", 0.008, 0.147, 0.926], ["O", "4e", 0.069, 0.025, 0.802], ["O", "4e", 0.121, 0.654, 0.044], ["O", "4e", 0.149, 0.25, 0.261], ["O", "4e", 0.197, 0.049, 0.178], ["O", "4e", 0.219, 0.577, 0.916], ["O", "4e", 0.221, 0.668, 0.761], ["O", "4e", 0.259, 0.637, 0.538], ["O", "4e", 0.272, 0.037, 0.725], ["O", "4e", 0.31, 0.054, 0.57], ["O", "4e", 0.317, 0.248, 0.663], ["O", "4e", 0.386, 0.719, 0.426], ["O", "4e", 0.397, 0.11, 0.912], ["O", "4e", 0.471, 0.665, 0.093]]}}, "values": {"volume_Å3_per_atom": 9.9, "density_g_per_cm3": 2.73, "formation_energy_eV_per_atom": -2.686, "band_gap_eV": 5.7, "least_direct_gap_eV": 5.7, "magnetic_order": "none"}, "measured": ["The calculation began from the structure of COD 1531019 (Zayakina and Brovkin, Kristallografiya, 1977)."], "notes_on_the_results": {"notes": ["Relaxed CaB₄O₇: space group P2_1/c, 96 atoms in the primitive cell, 9.90 Å³ per atom, 2.73 g/cm³", "Neighbours: Ca1 has 8 O at 2.32 to 2.89 Å [1 more O at 3.47 Å]. Ca2 has 9 O (7 at 2.25 to 2.58 and 2 at 3.20 to 3.26 Å) [2 more O at 3.60 to 3.61 Å]. B1, B3, B6 and B8 have 4 O at 1.42 to 1.53 Å. B2, B4, B5 and B7 have 3 O at 1.35 to 1.41 Å. O1 and O13 have 2 B at 1.40 to 1.53 Å (116 to 129° apart) and 2 Ca at 2.39 to 2.61 Å. O2, O3, O4, O5, O6, O11 and O12 have 2 B at 1.36 to 1.53 Å (116 to 137° apart) and 1 Ca at 2.32 to 2.58 Å. O7 and O10 have 2 B at 1.35 to 1.47 Å (125 to 129° apart) and 1 Ca at 2.66 to 2.89 Å. O8 has 2 B at 1.36 and 1.53 Å (120° apart) and 1 Ca at 2.25 Å. O9 has 2 B at 1.37 and 1.51 Å (122° apart) and 2 Ca at 2.41 and 3.20 Å. O14 has 2 B at 1.42 and 1.43 Å (109° apart). The shortest Ca–B distance is 2.84 Å and Ca–Ca 3.85 Å.", "Formation energy: −2.686 eV per atom, from fcc Ca (space group Fm-3m), α-rhombohedral B (space group R-3m) and O₂ molecules.", "Magnetism: no moments survive from a start with parallel spins.", "Band gap (PBEsol): 5.70 eV, direct, at Γ."]}, "run_times": {"this_calculation": ["The learned potential PET-MAD, first guess at the structure, which DFT may not use (96 atoms): 63 s on 4 vCPUs (AMD EPYC).", "PBEsol single point, 2 runs (96 atoms): 25 s (12 k-points, spin-polarised) and 25 s (54 k-points) on 16 vCPUs (AMD EPYC).", "PBEsol relaxation (96 atoms, 12 k-points, 7 steps): 41 s on 16 vCPUs (AMD EPYC).", "PBEsol single point with band energies, 2 runs (96 atoms, 12 k-points): 19 s (bands at 15 k-points) and 43 s (bands at 55 k-points) on 16 vCPUs (AMD EPYC).", "Together these used 45 vCPU-minutes."]}}